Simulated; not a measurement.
{"series": "added N (1 for each (1×1) cell), on bare close-packed faces of the class: metal", "what_changes": "the material, and with it the slab's cell and thickness", "about": "These values are gathered from the members' own records, and the series may have further members that aren't given here. A pair of members is compared in the methods that have both. The methods disagree on it if two put it in opposite orders, each by more than any stated margin, and it's otherwise too close to tell if one is within that margin. Signs are counted likewise. A percentage is null where the mean size is within the margin. Agreement between methods doesn't show that they're right.", "quantities": [{"quantity": "the mean energy of 1/2 N₂(g) → N(surface), in eV", "methods_and_checks": ["r²SCAN+rVV10, on the lowest structures that a search on learned potentials and DFT's relaxations found. A mean or a change counts from the starting surface. RPBE and rev-vdW-DF2 are single points on the r²SCAN+rVV10 structures and lattice, and of those only rev-vdW-DF2 has dispersion. The cell keeps the untreated lattice, so a modified layer can be strained. Energies have no zero-point, thermal or spin–orbit terms, and none is a barrier. Against measurements, r²SCAN+rVV10 overbound atoms on metals by a mean 12% of their bonds (28% for halogens), where RPBE erred by 5%, and its shifts of levels were off by 38%. Both missed our marks."], "members": [{"member": "bare Ag(111), at 13.9 per nm²", "note": "Back bonds broken in the cell: 3. Added atoms that lie beneath a neighbour: 9. Its own record lists a doubt.", "r²SCAN+rVV10": 2.6, "RPBE": 3.1, "rev-vdW-DF2": 2.65}, {"member": "bare Al(111), at 14.5 per nm²", "note": "Back bonds broken in the cell: 18. Added atoms that lie beneath a neighbour: 3. Atoms other than H, N, O, S and halogens that lie over 1.2 Å from the starting places that they best match: 3 Al (up to 1.7 Å; 3 lifted by over 1.5 Å, and at most 1.7).", "r²SCAN+rVV10": -2.22, "RPBE": -1.44, "rev-vdW-DF2": -2.05}, {"member": "bare Cu(111), at 18.2 per nm²", "note": "Back bonds broken in the cell: 66. Added atoms that lie beneath a neighbour: 8. Atoms other than H, N, O, S and halogens that lie over 1.2 Å from the starting places that they best match: 14 Cu (up to 4.7 Å; 7 lifted by over 1.5 Å, and at most 4.6). With so many moved, another matching of the atoms could give far fewer broken and new bonds. New bonds among the surface's own atoms: 11 Cu–Cu.", "r²SCAN+rVV10": 1.06, "RPBE": 1.6, "rev-vdW-DF2": 1.17}, {"member": "bare Ir(111), at 15.7 per nm²", "note": "Back bonds broken in the cell: 30. Added atoms that lie beneath a neighbour: 6. Atoms other than H, N, O, S and halogens that lie over 1.2 Å from the starting places that they best match: 6 Ir (up to 1.5 Å).", "r²SCAN+rVV10": 0.66, "RPBE": 1.15, "rev-vdW-DF2": 0.7}, {"member": "bare Rh(111), at 16.1 per nm²", "note": "Back bonds broken in the cell: 18. Added atoms that lie beneath a neighbour: 6. Atoms other than H, N, O, S and halogens that lie over 1.2 Å from the starting places that they best match: 2 Rh (up to 1.3 Å). Its own record lists a doubt.", "r²SCAN+rVV10": 0.35, "RPBE": 0.92, "rev-vdW-DF2": 0.44}, {"member": "bare Ru(0001), at 15.9 per nm²", "note": "Back bonds broken in the cell: 15. Added atoms that lie beneath a neighbour: 5.", "r²SCAN+rVV10": -0.17, "RPBE": 0.4, "rev-vdW-DF2": -0.09}], "agreement": {"margin": 0.03, "all methods": {"on_each_member's_sign": {"agree": 5, "disagree": 1}, "on_each_pair's_order": {"agree": 15, "disagree": 0}}, "RPBE against r²SCAN+rVV10": {"on_each_member's_sign": {"agree": 5, "disagree": 1}, "on_each_pair's_order": {"agree": 15, "disagree": 0}, "mean_difference": 0.575, "mean_absolute_difference_as_percent_of_the_mean_size": 48.9, "mean_absolute_difference_in_changes_between_members_as_percent_of_their_mean_size": 6.0}, "rev-vdW-DF2 against r²SCAN+rVV10": {"on_each_member's_sign": {"agree": 6, "disagree": 0}, "on_each_pair's_order": {"agree": 15, "disagree": 0}, "mean_difference": 0.09, "mean_absolute_difference_as_percent_of_the_mean_size": 7.6, "mean_absolute_difference_in_changes_between_members_as_percent_of_their_mean_size": 3.0}}}, {"quantity": "the change of the work function, in eV", "methods_and_checks": ["r²SCAN+rVV10, on the lowest structures that a search on learned potentials and DFT's relaxations found. A mean or a change counts from the starting surface. RPBE and rev-vdW-DF2 are single points on the r²SCAN+rVV10 structures and lattice, and of those only rev-vdW-DF2 has dispersion. The cell keeps the untreated lattice, so a modified layer can be strained. Energies have no zero-point, thermal or spin–orbit terms, and none is a barrier. Against measurements, r²SCAN+rVV10 overbound atoms on metals by a mean 12% of their bonds (28% for halogens), where RPBE erred by 5%, and its shifts of levels were off by 38%. Both missed our marks. A rebuilt layer's shift of levels depends on the structure that its search ended in, which all the methods share. In 76 such layers a second search moved it by a mean 22% (0.24 eV) in r²SCAN+rVV10, and by up to 2 eV, with a change of sign. It moved 78 plain overlayers' shifts by a mean 4%, and seven of those by 0.05 to 0.5 eV."], "members": [{"member": "bare Ag(111), at 13.9 per nm²", "note": "Its own record lists a doubt.", "r²SCAN+rVV10": 1.48, "RPBE": 1.4, "rev-vdW-DF2": 1.35}, {"member": "bare Al(111), at 14.5 per nm²", "r²SCAN+rVV10": -0.42, "RPBE": -0.42, "rev-vdW-DF2": -0.28}, {"member": "bare Cu(111), at 18.2 per nm²", "r²SCAN+rVV10": -0.1, "RPBE": -0.11, "rev-vdW-DF2": -0.04}, {"member": "bare Ir(111), at 15.7 per nm²", "r²SCAN+rVV10": 0.3, "RPBE": 0.28, "rev-vdW-DF2": 0.27}, {"member": "bare Rh(111), at 16.1 per nm²", "note": "Its own record lists a doubt.", "r²SCAN+rVV10": 0.47, "RPBE": 0.43, "rev-vdW-DF2": 0.39}, {"member": "bare Ru(0001), at 15.9 per nm²", "r²SCAN+rVV10": 0.56, "RPBE": 0.56, "rev-vdW-DF2": 0.54}], "agreement": {"margin": 0.03, "all methods": {"on_each_member's_sign": {"agree": 6, "disagree": 0}, "on_each_pair's_order": {"agree": 15, "disagree": 0}}, "RPBE against r²SCAN+rVV10": {"on_each_member's_sign": {"agree": 6, "disagree": 0}, "on_each_pair's_order": {"agree": 15, "disagree": 0}, "mean_difference": -0.025, "mean_absolute_difference_as_percent_of_the_mean_size": 4.5, "mean_absolute_difference_in_changes_between_members_as_percent_of_their_mean_size": 4.5}, "rev-vdW-DF2 against r²SCAN+rVV10": {"on_each_member's_sign": {"agree": 6, "disagree": 0}, "on_each_pair's_order": {"agree": 15, "disagree": 0}, "mean_difference": -0.01, "mean_absolute_difference_as_percent_of_the_mean_size": 13.8, "mean_absolute_difference_in_changes_between_members_as_percent_of_their_mean_size": 15.3}}}]}